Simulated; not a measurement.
{"title": "A matched pair for the selective deposition of HfO₂: HfCp(NMe₂)₃, with no inhibitor, on H-terminated SiGe and on SiO₂", "precursor": "HfCp(NMe₂)₃ [(cyclopentadienyl)tris(dimethylamido)hafnium]", "series": ["Selective deposition: HfCp(NMe₂)₃ [(cyclopentadienyl)tris(dimethylamido)hafnium], with no inhibitor, on two surfaces. The first is each member in turn, and the second is amorphous SiO₂ with 4.1 OH per nm²", "Selective deposition: each precursor, with no inhibitor, on two surfaces. The first is Si₀.₅Ge₀.₅(100)-(2×1), with one H on each dimer atom, and the second is amorphous SiO₂ with 4.1 OH per nm²"], "method": "Plane-wave PAW DFT, on periodic slabs. Learned potentials quenched any glass and proposed the poses and paths, and r²SCAN+rVV10 refined the lowest, so it gives the structures, bond lengths and charges. The other functionals' energies are single points on those structures, with hybrids only where the slab has a gap. A lower pose or path may exist, and only a few sorts of first reaction were searched.", "known_errors": "Such calculations failed our test of whether they predict a measured selectivity. A kinetic rule, which we fixed beforehand, turned their energies into a call of growth on one surface, on the other, or with no selectivity. It was right for 22 of 50 published cases (44%), where always saying “no selectivity” is right for 25. Of the 25 selective cases it got 6 and had 3 backwards, and it called 9 of the other 25 selective. Where all the functionals agreed it was right for 19 of 38. On 24 further cases it got 11, as does that same guess. This tests the slabs, the energies and that rule together, and says nothing of any one energy's accuracy. The simpler comparisons of rates that are given here weren't tested themselves, and neither they nor the methods' agreement should be read as a forecast of whether or where a film grows. Each surface is one small, ideal patch, which is taken to stay as it is. A rate is that of the most reactive site that was found, however scarce, so a face with few such sites can seem as reactive as one with many. Steps, grain boundaries, dirt, later reactions, the precursor's decomposition in the gas and the growth of nuclei are left out, so a ratio of first steps' rates isn't a film's selectivity. This method's transition states missed our check against measurements: r²SCAN+rVV10 put 18 of 19, mostly of small molecules on silicon and metals, lower against the gas than experiments do, and was off by 0.38 eV on average (76% of their mean size, or 3.7 decades in a rate at 250 °C), and rev-vdW-DF2 by 0.30 eV (59%). A second check judged r²SCAN+rVV10's mean errors by pass marks that we fixed beforehand. Its measurements are mostly of small molecules, and its desorptions mostly of weakly bound ones, near 200 K. The 55 free-energy barriers to desorption from metals were 22% off, mostly too high, which passes, but is no better than guessing one value for all (rev-vdW-DF2 was 30% off, mostly too low, and misses). Without Au and Ag r²SCAN+rVV10's error is 32%, which would miss. The 31 on bare oxides and graphite were 18% off, which passes (rev-vdW-DF2 was 29% off, and misses). The 20 prefactors of desorption were 1.5 decades off, mostly too high, which only just passes, but is no better than guessing one value for all. The 16 free-energy barriers to a first reaction on metals were 26% off, mostly too low, which misses (rev-vdW-DF2 was 26% off, mostly too low, and misses). The 14 free-energy barriers to a layer's decomposition on metals were 51% off, mostly too high, which misses, and is no better than guessing one value for all (rev-vdW-DF2 was 50% off, and misses). The worst was four times too high, in a perfect layer that left its fragments no free site, and 3 more layers gave no value. The 10 chances that a precursor reacts at a collision were 4.2 decades off, too high in 8, which misses, and is no better than guessing one value for all (rev-vdW-DF2 was 4.0 decades off, too high in 8, and misses). About half of those references are our estimates from the dose that saturates a face, whereas the calculation is for its best site. The 12 chances that H₂ or CH₄ reacts at a collision with a metal were 1.6 decades off, too high in 12, which passes (rev-vdW-DF2 was 1.0 decades off, too high in 10, and passes). The 43 full layers' densities were 27% off, which misses. On metals the outcome was right for 42 of 43 molecules that react on heating, and 18 of 27 that leave whole, which misses. Another 5 of its slowest cases hadn't ended. No rate was checked for a precursor of Mo, Ru or Hf, on a native oxide, or for any precursor on a layer. Our H-terminated SiGe(100) is taken to keep all its H, but a dimer's loss of H₂ costs only 1.7 eV on average in r²SCAN+rVV10. So a hot face has some bare dimers, whose reactions are left out, and can outweigh those that are given. The SiO₂ slab isn't in its lowest form. The values here count from the slab as it was prepared, unless they say otherwise.", "definitions": "Energies are electronic ones, in eV, with no zero-point term. A binding energy, a top and a reaction energy count from the surface and the molecule apart, and are negative where they lie lower. A reaction's top is its highest saddle, or what stands in for one, and its products may lie higher still. Its barrier is that top above the whole molecule's bound state, as it's given. No barrier was searched between that state and the gas or a path's start, so the desorption barrier is taken as the binding's size. A reaction's values are those of the site where its path was followed, and its product may lie lower at another. A table of the fastest reaction's rates takes each method's own fastest at each temperature. A star marks what is bound to the surface, and ·H a molecule or ligand that has taken up a hydrogen.", "rates": {"about": "Rates are by transition-state theory, from each named method's energies on r²SCAN+rVV10's structures, with a value for each temperature. The spread is the range of the methods' logarithms. rev-vdW-DF2 and optB88-vdW are close kin, so their agreement shows little. Gases are ideal, with their translation, rigid rotation, symmetry number and spin. Calculated vibrations are r²SCAN+rVV10's harmonic ones, of the whole molecule and of the surface's light atoms that it engages. A small imaginary one counts as real, and any under 50 cm⁻¹ is raised to that. Estimated vibrations come from a rule of ours, which turns a gas's rigid motions into soft vibrations and is fitted to calculated ones, so their prefactors are only typical ones. On 919 calculated states, most of them outside that fit, it misses the free energy's thermal part by 12% on average (about 13-fold in a rate at 280 °C), and by far more with bulky ligands, so it's shifted to match a like calculated state where there is one. Every site is taken to cover 0.2 nm², to match the calculated one, to ignore its neighbours and to trap each molecule that strikes it while it's empty. Desorption follows from that by detailed balance. “At once” marks a constant over kT/h, about 10¹³ s⁻¹, where this theory fails and no spread is given. A reaction's rate is how fast an unreacted site is converted for good, if that were its only reaction. A product can fall back until its by-product leaves, or until a further step uses it up, which is assumed to take a second. Only the time that a site spends unreacted is counted, so a rate can exceed that step's. The rate includes the wait for a molecule, so it can't exceed the collisions, and methods that all reach that limit may still differ on the barrier. Tunnelling, other conformers and a weakly bound molecule's free gliding are left out, so the spread isn't the whole error. These are single steps on an ideal face, and not rates of growth.", "celsius": [150, 250, 350], "pressures_Pa": {"precursor": 10}}, "surfaces": {"H-terminated SiGe": {"is": "Si₀.₅Ge₀.₅(100)-(2×1), with one H on each dimer atom", "note": "The alloy is one random arrangement, with each layer half Ge and every dimer Si–Ge, whereas Ge gathers at a real face.", "slab's_band_edges_from_the_vacuum_eV": {"r²SCAN+rVV10": {"highest_filled": -5.06, "lowest_empty": -3.38}, "HSE06-D3(BJ)": {"highest_filled": -5.27, "lowest_empty": -3.2}}}, "SiO₂": {"is": "amorphous SiO₂ with 4.1 OH per nm²", "note": "This is one patch of 1.5 nm² of one glass, whose sites differ from each other and from other patches'. It has strained small rings, and hollows about 5 Å deep.", "slab's_band_edges_from_the_vacuum_eV": {"r²SCAN+rVV10": {"highest_filled": -8.15, "lowest_empty": -1.93}, "HSE06-D3(BJ)": {"highest_filled": -9.09, "lowest_empty": -1.75}}}}, "precursor_on_the_clean_surfaces": {"H-terminated SiGe": {"cell": "1.22 nm², 80 atoms before the gas, 2×2 k-points and 510 eV", "whole_molecule": {"held_by": "no bond or hydrogen bond, going by distances", "shortest_distances_Å": {"its N to the face's H": 2.48}, "binding_energy_eV": {"r²SCAN+rVV10": -0.67, "rev-vdW-DF2": -0.62, "optB88-vdW": -0.86, "HSE06-D3(BJ)": -0.83, "ωB97M-V": -0.81, "spread": "0.24 eV (36%)"}, "vibrations": "calculated", "desorption": {"log10_rate_constant_per_second": {"r²SCAN+rVV10": [12.1, "at once", "at once"], "rev-vdW-DF2": [12.7, "at once", "at once"], "optB88-vdW": [9.9, 11.6, 12.8], "HSE06-D3(BJ)": [10.3, 12.0, 13.1], "ωB97M-V": [10.5, 12.1, "at once"], "spread": [2.8, null, null]}}}, "fastest_reaction_by_r²SCAN+rVV10_at_250_C": {"equation": "Ge–H* + HfCp(NMe₂)₃ → Ge–Hf(C₅H₅)(NMe₂)₂* + HNMe₂", "sort": "exchange of its NMe₂ with the face's Ge–H", "lengths_at_its_top_Å": {"Ge–H, parting": 1.76, "H–N, forming": 1.44, "Hf–Ge, forming": 4.47}, "barrier_eV": {"r²SCAN+rVV10": 0.27, "rev-vdW-DF2": 0.24, "optB88-vdW": 0.28, "HSE06-D3(BJ)": 0.3, "ωB97M-V": 0.48, "spread": "0.24 eV (89%)"}, "reaction_energy_with_the_by_product_in_the_gas_eV": {"r²SCAN+rVV10": -0.48, "rev-vdW-DF2": -0.46, "optB88-vdW": -0.59, "HSE06-D3(BJ)": -0.8, "ωB97M-V": -0.63, "spread": "0.34 eV (71%)"}, "desorption_barrier_of_the_by_product_eV": {"r²SCAN+rVV10": 0.48, "rev-vdW-DF2": 0.41, "optB88-vdW": 0.51, "HSE06-D3(BJ)": 0.41, "ωB97M-V": 0.57, "spread": "0.16 eV (33%)"}, "vibrations": "calculated", "log10_prefactor_per_second_at_250_C": 12.6}, "log10_rate_of_the_fastest_reaction_per_site_per_second": {"r²SCAN+rVV10": [1.4, 0.6, 0.1], "rev-vdW-DF2": [1.1, 0.4, 0.0], "optB88-vdW": [3.5, 2.4, 1.6], "HSE06-D3(BJ)": [2.8, 1.8, 1.1], "ωB97M-V": [0.5, -0.1, -0.5], "spread": [3.0, 2.5, 2.1]}, "other_reactions": [{"equation": "Si–H* + HfCp(NMe₂)₃ → Si–Hf(C₅H₅)(NMe₂)₂* + HNMe₂", "r²SCAN+rVV10": {"reaction_energy_with_the_by_product_in_the_gas_eV": -0.17}}, {"equation": "Si–H* + HfCp(NMe₂)₃ → Si–NMe₂* + HfH(C₅H₅)(NMe₂)₂", "r²SCAN+rVV10": {"reaction_energy_with_the_by_product_in_the_gas_eV": 0.29}}]}, "SiO₂": {"cell": "1.45 nm², 101 atoms before the gas, 1×1 k-points and 540 eV", "doubts": ["Some of these results are doubtful; see the notes after them."], "whole_molecule": {"held_by": "1 hydrogen bond between its N and the face's H", "shortest_distances_Å": {"its N to the face's H": 1.6}, "its_most_stretched_bond": "Hf–N, by 5%", "bader_charge_of_the_bound_molecule_e": 0.15, "binding_energy_eV": {"r²SCAN+rVV10": -1.3, "rev-vdW-DF2": -1.15, "optB88-vdW": -1.51, "HSE06-D3(BJ)": -1.37, "ωB97M-V": -1.32, "spread": "0.36 eV (28%)"}, "vibrations": "calculated", "desorption": {"log10_prefactor_per_second_at_250_C": 20.6, "log10_rate_constant_per_second": {"r²SCAN+rVV10": [6.2, 9.0, 10.9], "rev-vdW-DF2": [8.0, 10.4, 12.0], "optB88-vdW": [3.7, 6.9, 9.1], "HSE06-D3(BJ)": [5.4, 8.3, 10.3], "ωB97M-V": [6.0, 8.8, 10.7], "spread": [4.3, 3.5, 2.9]}}}, "fastest_reaction_by_r²SCAN+rVV10_at_250_C": {"equation": "O–H* + HfCp(NMe₂)₃ → O–Hf(C₅H₅)(NMe₂)₂* + HNMe₂", "sort": "exchange of its NMe₂ with the face's O–H", "lengths_at_its_top_Å": {"O–H, parting": 1.85, "H–N, forming": 1.02, "Hf–O, forming": 2.92}, "barrier_eV": "Its top lies below the bound state that is given.", "reaction_energy_with_the_by_product_in_the_gas_eV": {"r²SCAN+rVV10": -1.74, "rev-vdW-DF2": -1.66, "optB88-vdW": -1.95, "HSE06-D3(BJ)": -1.9, "ωB97M-V": -1.85, "spread": "0.29 eV (17%)"}, "desorption_barrier_of_the_by_product_eV": {"r²SCAN+rVV10": 0.58, "rev-vdW-DF2": 0.46, "optB88-vdW": 0.57, "HSE06-D3(BJ)": 0.44, "ωB97M-V": 0.62, "spread": "0.18 eV (31%)"}, "vibrations": "calculated"}, "log10_rate_of_the_fastest_reaction_per_site_per_second": {"r²SCAN+rVV10": [4.1, 4.1, 4.0], "rev-vdW-DF2": [4.1, 4.1, 4.0], "optB88-vdW": [4.1, 4.1, 4.0], "HSE06-D3(BJ)": [4.1, 4.1, 4.0], "ωB97M-V": [4.1, 4.1, 4.0], "spread": [0.0, 0.0, 0.0]}, "other_reactions": [{"equation": "O–H* + HfCp(NMe₂)₃ → O–Hf(NMe₂)₃* + CpH", "doubts": ["Some of these results are doubtful; see the notes after them."], "r²SCAN+rVV10": {"reaction_energy_with_the_by_product_in_the_gas_eV": -0.67}, "notes_on_the_results": {"doubts": ["Another proposed path, which might be lower, came to nothing in DFT."]}}], "notes_on_the_results": {"doubts": ["One of its paths starts from a minimum at about -1.8 eV in r²SCAN+rVV10, which lies below the bound molecule but wasn't counted as whole. A molecule that settles there is held more firmly, and may face higher barriers, than is given."]}}}, "comparison": {"about": "These are calculated steps on ideal slabs, and no forecast of whether or where a film grows, even where the methods agree. A rule that we built on such steps called 22 of 50 published cases of selective deposition rightly (44%), where always saying “no selectivity” gets 25. What follows comes from the same states as the rates above. The precursor's uptake is how often an empty site gains it for at least a second. Where the bound molecule stays that long, every collision is assumed to count, less any that a calculated saddle before that state turns back. Otherwise it's the collisions times the chance of its likeliest reaction that leaves its central atom there. It has a range where a product can fall back or carry that atom off, or where the whole molecule, if it ignored its neighbours, would fill most sites but leaves within a second, as the further step that uses that state up takes a second or no time. Where r²SCAN+rVV10 has a by-product leave within that second, its calculated exit is the further step, and gives no range.", "log10_of_the_precursor's_uptake_on_H-terminated SiGe_over_that_on_SiO₂": {"r²SCAN+rVV10": [-2.7, -3.5, -3.9], "rev-vdW-DF2": [-3.0, -3.7, -4.0], "optB88-vdW": [-0.7, -1.7, -2.4], "HSE06-D3(BJ)": [-1.3, -2.3, -2.9], "ωB97M-V": [-3.7, -4.2, -4.5], "spread": [3.0, 2.5, 2.1]}, "at_250_C": "By r²SCAN+rVV10, on H-terminated SiGe the precursor is taken up by reacting (Ge–H* + HfCp(NMe₂)₃ → Ge–Hf(C₅H₅)(NMe₂)₂* + HNMe₂), at about 10^1 s⁻¹. On H-terminated SiGe every H is taken to stay, but some may leave as H₂ at this temperature, and the uptake at the freed atoms, which is left out, could be far faster and so overturn any lead of the other face's. On SiO₂ the precursor is taken up by reacting (O–H* + HfCp(NMe₂)₃ → O–Hf(C₅H₅)(NMe₂)₂* + HNMe₂), at about 10^4 s⁻¹. Its calculated uptake is at least tenfold faster on SiO₂ by all 5 methods. It's over 1 s⁻¹ on both by r²SCAN+rVV10, rev-vdW-DF2, optB88-vdW and HSE06-D3(BJ)."}, "run_times": {"about": "Measured hours of all the calculations that this pair draws on, most of which other records share. A card is a GPU.", "programs": ["dft", "dft", "PET-MAD-S 1.6.0", "dft-python", "simple-dftd3 1.7"], "r²SCAN+rVV10": {"core_hours": 652.61, "card_hours": 0.39}, "rev-vdW-DF2": {"core_hours": 23.51}, "optB88-vdW": {"core_hours": 17.96}, "HSE06-D3(BJ)": {"core_hours": 76.48, "card_hours": 0.08}, "ωB97M-V": {"core_hours": 439.53, "card_hours": 0.17}, "searches, and other runs": {"core_hours": 425.65, "card_hours": 0.26}}}